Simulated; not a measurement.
{"formula": "Nb5Se4", "space_group": "I4/m", "property": "Bader charges", "method": {"name": "r²SCAN, with Bader's analysis of the density", "program": "our DFT code", "known_error": "In our tests on over 100 crystals, our DFT code's and VASP's mean charges of an element differed by 0.01 e in the median, and by about 0.3 e at most, in perchlorates, where our DFT code's match a calculation with all the electrons."}, "notes": ["Sites are numbered by element in the order of the structure's list, and are given only where an element's atoms differ by 0.05 e or more.", "A Bader charge is not an oxidation state: in a salt it's usually smaller, and in an alloy it also counts how the atoms share the space.", "Our own script averages the atoms' charges, and gives any maximum of the density on a bond between two like atoms of a non-metal or metalloid to those atoms.", "Electrons between the atoms, as in an electride, count as an atom's unless the density has a maximum there."], "structure": {"cell": {"a": 9.943, "c": 3.45}, "sites": [["Nb", "2a", 0, 0, 0], ["Nb", "8h", 0.3048, 0.3737, 0], ["Se", "8h", 0.0589, 0.2809, 0]], "relaxed_in": "r²SCAN", "starting_structure": "a calculated one from the Materials Project"}, "values": {"mean_charges_e": {"Nb": 0.85, "Se": -1.07}, "charges_of_unlike_sites_e": {"Nb1": 0.49, "Nb2": 0.94}, "mean_basin_volumes_Å3": {"Nb": 15.2, "Se": 23.6}}, "ground_state": {"method": "r²SCAN", "program": "our DFT code", "energy_above_hull_meV_per_atom": 12, "magnetic_order": "none"}, "run_times": {"this_property": ["Our DFT code, r²SCAN single point with Bader charges (9 atoms, 625 k-points): 32 s on 4 vCPUs (AMD EPYC)."]}}